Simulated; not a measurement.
{"formula": "Ba2La(CO3)3F", "space_group": "P2_1/m", "property": "relaxed structure and formation energy", "method": {"name": "r²SCAN", "program": "dft", "known_error": "On oxides and halides in our tests, it missed measured formation enthalpies by 0.07 eV per atom and volumes by 1% on average. Its competing phases and elements may have used any of our builds. Put on one zero, their energies agreed within 0.13 meV per atom in nine of ten, but about one magnetic run in fifty ended in another state."}, "notes": ["A learned potential took the relaxation's first steps, and DFT finished it. No distortion of lower symmetry was looked for, except any that an order of spins or orbitals brings, so the crystal may be unstable against one.", "The hull is built from a list of measured and predicted phases of these elements, in the same method. Most of those were relaxed by a learned potential and then loosely by DFT, which in a few left the potential's cell as it was.", "A label such as Ba1 counts that element's sites, in the structure's order.", "Our list of phases has no other structure of this formula, so none was compared.", "The gap in r²SCAN is typically 20 to 30% too narrow, by our tests."], "values": {"formation_energy_eV_per_atom": -2.644, "energy_above_hull_meV_per_atom": 0, "cohesive_energy_eV_per_atom": 6.22, "band_gap_eV": 4.81, "gap_is_direct": true, "least_direct_gap_eV": 4.81, "density_g_per_cm3": 4.66, "volume_Å3_per_atom": 13.65, "magnetic_order": "none", "dimensions_of_bonding": 3, "is_polar": false, "nearest_neighbours_Å": {"C–O": 1.27, "La–F": 2.43, "Ba–O": 2.68, "Ba–F": 2.72}, "neighbours": {"Ba1": "3 F (1 at 2.72 and 2 at 2.88 Å) and 7 O at 2.77 to 2.89 Å", "Ba2": "11 O at 2.68 to 3.00 Å", "La": "1 F at 2.43 Å and 9 O at 2.51 to 2.73 Å", "C1, C2 and C3": "3 O at 1.27 to 1.30 Å", "O1, O4, O5 and O6": "1 C at 1.28 to 1.29 Å, 1 La at 2.51 to 2.73 Å and 2 Ba at 2.80 to 3.00 Å", "O2": "1 C at 1.30 Å, 2 La at 2.66 Å and 1 Ba at 2.77 Å", "O3": "1 C at 1.27 Å and 3 Ba (1 at 2.68 and 2 at 2.90 Å)", "F": "1 La at 2.43 Å and 3 Ba (1 at 2.72 and 2 at 2.88 Å)"}, "shortest_distances_of_other_pairs_Å": {"Ba–C": 3.18}, "lowest_mixture_of_other_formulas": [{"formula": "Ba3La2(CO3)5F2", "space_group": "C2/m", "share_of_atoms": 0.844, "formation_energy_eV_per_atom": -2.677, "structure_is_from": "the Materials Project"}, {"formula": "BaCO3", "space_group": "Pnma", "share_of_atoms": 0.156, "formation_energy_eV_per_atom": -2.45, "structure_is_from": "the Materials Project"}], "energy_above_that_mixture_meV_per_atom": -3}, "measured": ["Measured: volume 13.68 Å³/atom (diffraction)."], "structure": {"cell": {"a": 6.656, "b": 5.118, "c": 13.144, "beta": 102.64}, "sites": [["Ba", "2e", 0.2152, 0.25, 0.4251], ["Ba", "2e", 0.2742, 0.25, 0.0835], ["La", "2e", 0.2262, 0.25, 0.7384], ["C", "2e", 0.6681, 0.25, 0.372], ["C", "2e", 0.7459, 0.25, 0.0718], ["C", "2e", 0.7856, 0.25, 0.7734], ["O", "2e", 0.611, 0.25, 0.799], ["O", "2e", 0.8083, 0.25, 0.3171], ["O", "2e", 0.8664, 0.25, 0.0086], ["O", "4f", 0.1221, 0.5338, 0.2375], ["O", "4f", 0.3215, 0.5322, 0.8989], ["O", "4f", 0.4016, 0.5309, 0.6039], ["F", "2e", 0.9814, 0.25, 0.5711]], "relaxed_in": "r²SCAN", "before_relaxation": {"source": "a calculated one from the Materials Project", "space_group": "P2_1/m", "cell": {"a": 6.665, "b": 5.126, "c": 13.163, "beta": 102.75}, "sites": [["Ba", "2e", 0.2153, 0.25, 0.4249], ["Ba", "2e", 0.2743, 0.25, 0.0838], ["La", "2e", 0.2264, 0.25, 0.7383], ["C", "2e", 0.6679, 0.25, 0.3717], ["C", "2e", 0.7457, 0.25, 0.0724], ["C", "2e", 0.7858, 0.25, 0.7732], ["O", "2e", 0.6103, 0.25, 0.7982], ["O", "2e", 0.8082, 0.25, 0.3167], ["O", "2e", 0.865, 0.25, 0.0084], ["O", "4f", 0.1211, 0.5335, 0.2375], ["O", "4f", 0.3213, 0.5316, 0.898], ["O", "4f", 0.4018, 0.5303, 0.6042], ["F", "2e", 0.9816, 0.25, 0.5715]]}}, "notes_on_the_results": {"notes": ["Through its 7 O and 3 F, Ba1 shares faces with 3 La, edges with 5 Ba and 1 C, and corners with 2 Ba, 2 La and 5 C. Through its 11 O, Ba2 shares edges with 7 Ba, 3 La and 5 C, and corners with 2 La and 1 C. Through its 9 O and 1 F, La shares faces with 3 Ba, edges with 3 Ba and 3 C, and corners with 4 Ba, 2 La and 3 C. Through its 3 O, C1 shares edges with 1 Ba and 2 La, and corners with 3 Ba. Through its 3 O, C2 shares edges with 3 Ba, and corners with 1 Ba and 2 La. Through its 3 O, C3 shares edges with 2 Ba and 1 La, and corners with 2 Ba and 1 La.", "The formation energy is relative to bcc Ba, double hcp La, graphite, O₂ molecules and F₂ molecules.", "The relaxed crystal is itself among the listed phases, one from the Materials Project, and the Materials Project or the COD lists a sample in its space group.", "No moments survive from a start with parallel spins.", "The band gap is direct, at the zone-boundary point k = (0.5, 0, −0.5). The conduction bands are as low at the zone-boundary point k = (0.5, 0, 0), to within 0.01 eV. Here k is in the reciprocal axes of the conventional cell."]}, "run_times": {"relaxation_and_ground_state": ["The learned potential PET-MAD, first guess at the structure, which DFT may not use (32 atoms): 14 s on 4 vCPUs (Intel Xeon).", "r²SCAN single point, 2 runs (32 atoms): 9 s (24 k-points, spin-polarised) and 17 s (100 k-points) on 16 vCPUs (AMD EPYC).", "r²SCAN relaxation (32 atoms, 24 k-points, 7 steps): 15 s on 16 vCPUs (AMD EPYC).", "r²SCAN single point with band energies, 2 runs (32 atoms, 24 k-points): 10 s (bands at 31 k-points) and 18 s (bands at 77 k-points) on 16 vCPUs (AMD EPYC).", "Together these used 19 vCPU-minutes."]}}